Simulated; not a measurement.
{"formula": "Sr4NiSb3O12", "space_group": "Im-3m", "property": "optical response and colour of a metal", "method": {"name": "r²SCAN+U (U = 2.4 eV on Ni)", "program": "dft", "known_error": "In our tests on 21 metals, its reflectance near 633 nm missed the measured one by 4 percentage points in the median, but by 19 to 28 in copper, TiN and AuAl₂, and in an earlier test by 38 in VN."}, "notes": ["The spectrum is that of independent particles, without local fields or spin–orbit coupling. The free electrons' damping isn't calculated, but taken as 0.1 eV. The transitions between bands are smeared by 0.1 eV, and their lifetimes, which would smooth peaks and dips, are left out.", "A reflectance is a flat surface's at normal incidence, and the colour is that of its mirror reflection in daylight. They and ε are means over polarisations. The film is free-standing and has that mean ε, and the sunlight is AM1.5G. The sphere is far smaller than the wavelength, and a value for a range is a mean over photon energy.", "These are the figures of the magnetic order that is given, and can change much with that order. The plasma energy and colour can be far off if the moments are false.", "The lowest plasmon is taken as the first energy at which ε₁ rises through zero with an ε₂ under 2, or under 5 if that zero is sharp. The strongest peak of energy loss can lie far higher.", "The remaining notes are on the crystal's structure and ground state.", "r²SCAN+U can choose the wrong magnetic order, or give one to a crystal that really has none."], "caution": "The crystal's structure or ground state is in some doubt; see the notes after the results.", "structure": {"cell": {"a": 8.088}, "sites": [["Sr", "8c", 0.25, 0.25, 0.25], ["Ni", "2a", 0, 0, 0], ["Sb", "6b", 0, 0.5, 0.5], ["O", "12d", 0.25, 0, 0.5], ["O", "12e", 0.2577, 0, 0]], "relaxed_in": "r²SCAN+U (U = 2.4 eV on Ni)", "starting_structure": "a calculated one from the Alexandria database"}, "values": {"unscreened_plasma_energy_of_free_electrons_eV": 2.42, "lowest_plasmon_eV": 1.14, "interband_onset_eV": 0.44, "width_of_clear_window_above_plasmon_eV": 0.42, "reflectance_percent": {"450 nm": 7, "550 nm": 7, "633 nm": 8, "650 nm": 8}, "permittivity_at_633_nm": {"ε1": 2.3, "ε2": 1.4}, "interband_ε2": {"0.5 eV": 1.1, "0.75 eV": 0.75, "1 eV": 0.38, "1.25 eV": 0.31, "1.5 eV": 0.86, "2 eV": 1.3, "3 eV": 0.22, "5 eV": 1.4}, "colour_CIELAB": {"L*": 31, "a*": 1, "b*": -4, "C*": 4}, "sunlight_absorbed_by_an_opaque_piece_percent": 81, "daylight_through_a_10_nm_film_percent": 91, "absorption_of_a_small_sphere_in_water_um2_per_um3": {"400 to 700 nm": 4.6, "700 to 1350 nm": 9.1}, "mean_interband_ε2_from_800_to_2500_nm": 0.62}, "ground_state": {"method": "r²SCAN+U", "program": "dft", "energy_above_hull_meV_per_atom": 82, "magnetic_order": "ferromagnetic"}, "notes_on_the_results": {"notes": ["With the transitions between bands, the lowest plasmon lies at 1.14 eV, where the mean ε₁ rises through zero and ε₂, with the free electrons' part, is 0.68.", "Up to 8 eV, the mean ε₂ of the transitions between bands has local peaks of 1.1 at 0.6 eV, 1.4 at 1.9 eV, 1.7 at 4.4 eV and 2.5 at 6.1 eV. It first reaches 1 at 0.44 eV. It stays under 1 from the plasmon up to 1.57 eV, which is a clear window of 0.42 eV.", "Between 0.5 and 5 eV, a small sphere of it in water absorbs with its most prominent peak at 0.88 eV, where its cross-section for each volume is 66 μm² per μm³ and ε is −3.3 + 1.4i. The sphere's plasmon needs ε₁ near −3.5 and a small ε₂.", "The remaining notes are on the crystal's structure and ground state.", "The lowest calculated mixture of competing phases rests on the fitted energy of Ni, with which that metal's compounds are usually off by 0.1 eV for each of its atoms, and seldom by over 0.3. Alloys and other metal-rich compounds of Ni are left out in r²SCAN+U, and one of them might lower the mixture.", "The ground state's Fermi level lies about 1.8 eV above a gap of about 1.4 eV, with 1 electron between them for every 20 atoms.", "The crystal comes out as a metal with its U, which suits insulators: a U favours moments, and an order of charges or orbitals that would open a gap can be missed."]}, "run_times": {"this_property": ["r²SCAN+U single point with independent-particle optics (20 atoms, 7×7×7 k-mesh, 197 bands, k·p interpolation between the k-points, spin-polarised): 94 s on 16 vCPUs (AMD EPYC)."]}}